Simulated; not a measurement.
{"formula": "KFeHBP2O9", "space_group": "P-1", "property": "magnetic ground state among collinear orders", "method": {"name": "r²SCAN+U (U = 2.5 eV on Fe)", "program": "dft", "known_error": "On oxides and halides with a U in our tests, it told rightly whether a magnet has a net moment or is an antiferromagnet in 158 of 184, missed measured ordered moments by 0.3 μB on average, and gave an order to 10 of 11 that really have none. Its competing phases and elements may have used one too. Put on one zero, their energies agreed within 0.13 meV per atom in nine of ten, but about one magnetic run in fifty ended in another state."}, "notes": ["The moments are spins alone, and a site's is that within a sphere whose radius is about 0.4 of its atom's shortest bond.", "A label such as O1 counts that element's sites, in the structure's order.", "In our tests on oxides, the gap in r²SCAN with a U missed measured ones by 0.5 eV on average, and was about as often too wide as too narrow."], "caution": "Some of these results are doubtful; see the notes after them.", "structure": {"cell": {"a": 5.168, "b": 8.07, "c": 8.355, "alpha": 87.28, "beta": 80.22, "gamma": 86.6}, "sites": [["K", "2i", 0.2231, 0.3248, 0.1121], ["Fe", "2i", 0.2329, 0.8037, 0.1904], ["H", "2i", 0.035, 0.8411, 0.4947], ["B", "2i", 0.3788, 0.7361, 0.5534], ["P", "2i", 0.2811, 0.9389, 0.8134], ["P", "2i", 0.2998, 0.4207, 0.6982], ["O", "2i", -0.0082, 0.0055, 0.2241], ["O", "2i", 0.05, 0.3578, 0.798], ["O", "2i", 0.2109, 0.811, 0.4412], ["O", "2i", 0.2298, 0.6047, 0.6519], ["O", "2i", 0.2511, 0.8043, 0.9511], ["O", "2i", 0.3711, 0.325, 0.5381], ["O", "2i", 0.4484, 0.8566, 0.6615], ["O", "2i", 0.4332, 0.0826, 0.8515], ["O", "2i", 0.4715, 0.5907, 0.2077]], "relaxed_in": "r²SCAN+U (U = 2.5 eV on Fe)", "starting_structure": "a calculated one from the Materials Project"}, "values": {"magnetic_order": "antiferromagnetic", "kind_of_order_is_decided_in_this_method": true, "net_moment_μB_per_formula_unit": 0.0, "site_moments_μB": {"Fe": [4.06, -4.06], "O1": [0.07, -0.07], "O2": [0.06, -0.06], "O5": [0.08, -0.08], "O8": [0.07, -0.07], "O9": [0.06, -0.06]}, "list_of_orders": [{"order": "the ground state's order (spins opposed in none of the Fe–Fe pairs at 4.99 Å, all at 5.17 Å, none at 6.22 Å and none at 6.25 Å)", "energy_meV_per_magnetic_atom": -6.8}, {"order": "spins opposed in none of the Fe–Fe pairs at 4.99 Å, all at 5.17 Å, all at 6.22 Å and all at 6.25 Å", "energy_meV_per_magnetic_atom": -6.7}, {"order": "spins opposed in none of the Fe–Fe pairs at 4.99 Å, all at 5.17 Å, all at 6.22 Å and none at 6.25 Å", "energy_meV_per_magnetic_atom": -6.6}, {"order": "spins opposed in none of the Fe–Fe pairs at 4.99 Å, all at 5.17 Å, none at 6.22 Å and all at 6.25 Å", "energy_meV_per_magnetic_atom": -6.6}, {"order": "spins opposed in all of the Fe–Fe pairs at 4.99 Å, 1/3 at 5.17 Å, none at 6.22 Å and none at 6.25 Å", "energy_meV_per_magnetic_atom": -5.2}, {"order": "parallel spins", "energy_meV_per_magnetic_atom": 0}]}, "ground_state": {"method": "r²SCAN+U", "program": "dft", "energy_above_hull_meV_per_atom": 0}, "notes_on_the_results": {"notes": ["By their coarse meshes of k-points, the list's energies can be several meV off.", "Spins are parallel out to 4.99 Å, and opposed in all of the Fe–Fe pairs at 5.17 Å and in none at 6.22 Å.", "This is the lowest state found from 17 collinear starts. The list's distances and energies, per Fe, are from rougher runs with fewer k-points, on the structure relaxed from parallel spins. With the full k-points, and relaxed only where that promised a gain, this state lies 6.7 meV per Fe below parallel spins. Relaxing this order promised next to no gain, so its structure is the one to which the parallel start relaxed. The list leaves out further states, from −5.2 up."]}}